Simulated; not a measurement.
{"formula": "Ca2Cu(Te2O4F2)(TeO3)2", "space_group": "P-1", "property": "Bader charges", "method": {"name": "r²SCAN+U (U = 3 eV on Cu), with Bader's analysis of the density", "program": "our DFT code", "known_error": "In our tests on over 100 crystals, our DFT code's and VASP's mean charges of an element differed by 0.01 e in the median, and by about 0.3 e at most, in perchlorates, where our DFT code's match a calculation with all the electrons."}, "notes": ["Sites are numbered by element in the order of the structure's list, and are given only where an element's atoms differ by 0.05 e or more.", "A Bader charge is not an oxidation state: in a salt it's usually smaller, and in an alloy it also counts how the atoms share the space.", "Our own script averages the atoms' charges, and gives any maximum of the density on a bond between two like atoms of a non-metal or metalloid to those atoms.", "The values leave out spin–orbit coupling.", "The remaining notes are on the crystal's structure and ground state.", "In our tests on ten oxides and oxychlorides of divalent Cu, the gap in r²SCAN with a U missed measured ones by 0.4 eV on average, and was from 1.0 too narrow to 0.4 too wide.", "r²SCAN+U can choose the wrong magnetic order, or give one to a crystal that really has none."], "caution": "The crystal's structure or ground state is in some doubt; see the notes after the results.", "structure": {"cell": {"a": 5.374, "b": 7.245, "c": 9.089, "alpha": 66.74, "beta": 77.46, "gamma": 75.79}, "sites": [["Ca", "2i", 0.1852, 0.0946, 0.5881], ["Cu", "1a", 0, 0, 0], ["Te", "2i", 0.3495, 0.5412, 0.6596], ["Te", "2i", 0.3854, 0.169, 0.1246], ["O", "2i", 0.1065, 0.0296, 0.1784], ["O", "2i", 0.1615, 0.7897, 0.5537], ["O", "2i", 0.3241, 0.3999, 0.526], ["O", "2i", 0.3365, 0.0511, 0.8742], ["O", "2i", 0.4299, 0.1495, 0.3273], ["F", "2i", -0.0155, 0.5507, 0.2073]], "relaxed_in": "r²SCAN+U (U = 3 eV on Cu)", "starting_structure": "a calculated one from the Open Quantum Materials Database"}, "values": {"mean_charges_e": {"Ca": 1.65, "Cu": 1.22, "Te": 2.37, "O": -1.25, "F": -0.77}, "charges_of_unlike_sites_e": {"Te1": 2.43, "Te2": 2.32, "O1": -1.22, "O2": -1.27, "O3": -1.25, "O4": -1.22, "O5": -1.28}, "mean_basin_volumes_Å3": {"Ca": 11.9, "Cu": 12.4, "Te": 21.4, "O": 15.2, "F": 18.3}}, "ground_state": {"method": "r²SCAN+U", "program": "our DFT code", "energy_above_hull_meV_per_atom": 44, "magnetic_order": "antiferromagnetic"}, "notes_on_the_results": {"notes": ["The remaining notes are on the crystal's structure and ground state.", "The crystal's relaxation moved far from the starting structure."]}, "run_times": {"this_property": ["Our DFT code, r²SCAN+U single point with Bader charges (38 atoms, 60 k-points, spin-polarised): 85 s on 16 vCPUs (AMD EPYC)."]}}